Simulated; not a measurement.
{"formula": "MnSiO3", "space_group": "Cmme", "property": "relaxed structure and ground state", "method": {"name": "BLYP", "program": "dft", "in_general": "The crystal is relaxed with density functional theory in a plane-wave PAW code, using BLYP, a GGA functional, with spin. DFT starts from a learned potential's guess (PET-MAD or PET-OMat) where that lies near the starting structure, and from the starting structure too where the guess goes far. A few collinear magnetic orders are tried wherever a moment survives, and the relaxation keeps the starting symmetry unless such an order lowers it. All this is at 0 K, for perfectly ordered crystals, without zero-point energy, spin–orbit coupling, a Hubbard U or long-range dispersion forces."}, "structure": {"cell": {"a": 5.446, "b": 9.791, "c": 5.743}, "sites": [["Mn", "4a", 0.25, 0, 0], ["Si", "4g", 0, 0.25, 0.3409], ["O", "4f", 0.25, 0.25, 0.5], ["O", "8m", 0, 0.1121, 0.1795]], "relaxed_in": "BLYP", "starting_structure": "a measured one from the Crystallography Open Database", "before_relaxation": {"space_group": "P2_1/c", "cell": {"a": 9.627, "b": 9.179, "c": 5.298, "beta": 103.29}, "sites": [["Mn", "4e", 0.2465, 0.0181, 0.4757], ["Mn", "4e", 0.249, 0.6507, 0.4809], ["Si", "4e", 0.0498, 0.1646, 0.805], ["Si", "4e", 0.4569, 0.1615, 0.2431], ["O", "4e", 0.1017, 0.2106, 0.1166], ["O", "4e", 0.1226, 0.659, 0.768], ["O", "4e", 0.1294, 0.0185, 0.7544], ["O", "4e", 0.3709, 0.6587, 0.1921], ["O", "4e", 0.3794, 0.0058, 0.2156], ["O", "4e", 0.3976, 0.2367, 0.4846]]}}, "values": {"volume_Å3_per_atom": 15.31, "density_g_per_cm3": 2.84, "formation_energy_eV_per_atom": -2.338, "band_gap_eV": 2.28, "least_direct_gap_eV": 2.34, "magnetic_order": "antiferromagnetic", "net_spin_moment_μB_per_formula_unit": 0.0, "largest_atomic_spin_moment_μB": 3.8}, "measured": ["The calculation began from the structure of COD 1544671 (Tokonami et al., Mineralogical Journal 9, 424, 1979)."], "notes_on_the_results": {"notes": ["Relaxed MnSiO₃: space group Cmme, 10 atoms in the primitive cell, 15.31 Å³ per atom, 2.84 g/cm³", "The crystal began in space group P2_1/c with 40 atoms in the primitive cell, and ended within 0.03 Å of this higher symmetry.", "Neighbours: Mn has 4 O at 2.03 Å and 2 Mn at 2.72 Å [MnO₄ tetrahedron, angles 96 to 119°]. Si has 4 O at 1.64 Å [SiO₄ tetrahedron]. O1 has 2 Si at 1.64 Å (180° apart). O2 has 1 Si at 1.64 Å and 2 Mn at 2.03 Å. The shortest Si–Si distance is 3.28 Å and Mn–Si 3.42 Å.", "DFT ends in this structure both from the starting structure and from a learned potential's guess.", "Formation energy: −2.338 eV per atom, from α-Mn (space group I-43m, taken as ferrimagnetic, unlike the real metal), Si (space group Fd-3m) and O₂ molecules.", "Magnetism: antiferromagnetic, with no net moment. Spins are opposed in all of the Mn–Mn pairs at 2.72 Å. The spins form alternating (110) layers, 2.4 Å apart. The moments within atomic spheres, whose radii are about 0.4 of each atom's shortest bond and so grow with it, are Mn ±3.80 μB.", "This is the lowest state found from 77 collinear starts. On one structure close to the final one, rougher runs with fewer k-points give the states these energies in meV per Mn, by the share of Mn–Mn pairs that are opposed: this order (all at 2.72 Å, all at 4.90 Å and none at 5.74 Å), −306; all at 2.72 Å, all at 4.90 Å and half at 5.74 Å, −306; all at 2.72 Å, all at 4.90 Å and all at 5.74 Å, −305; all at 2.72 Å, none at 4.90 Å and all at 5.74 Å, −299; parallel, 0. With each relaxed and with the full k-points, this state lies 231 meV per Mn below parallel spins. The list leaves out further states, from −299 up.", "Band gap (BLYP): 2.28 eV, indirect, from a point near k = (0.43, 0, 0) to Γ. The least direct gap is 2.34 eV, at Γ. Here k is in the reciprocal axes of the conventional cell."]}, "run_times": {"this_calculation": ["The learned potential PET-OMat, first guess at the structure, which DFT may not use (40 atoms): 13 s on 4 vCPUs (Intel Xeon).", "BLYP single point, 16 runs (spin-polarised): from 11 s to 25 s (both of those: 40 atoms, 12 k-points, light settings) on 4 vCPUs (AMD EPYC), summing to 4.9 min.", "BLYP single point, 70 runs (spin-polarised): from 5 s to 46 s (both of those: 40 atoms, 12 k-points, light settings) on 16 vCPUs, summing to 16 min.", "BLYP relaxation, 15 runs (spin-polarised): from 13 s (40 atoms, 16 k-points, 7 steps) to 67 s (40 atoms, 72 k-points, 2 steps) on 16 vCPUs, summing to 8.0 min.", "BLYP single point with band energies (10 atoms, 300 k-points, bands at 84 k-points, spin-polarised): 17 s on 16 vCPUs (AMD EPYC).", "BLYP single point with band energies (10 atoms, 300 k-points, bands at 11 k-points, spin-polarised): 16 s on 4 vCPUs (AMD EPYC).", "Together these used 6.9 vCPU-hours."]}}